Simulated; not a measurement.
{"formula": "K2WCl4F2", "space_group": "C2/m", "property": "a calculation that gave no result", "of": {"calculation": "magnetocrystalline anisotropy", "settings": {"functional": "r2SCAN", "self-consistent": false}}, "method": {"name": "magnetocrystalline anisotropy, for the crystal as relaxed in r²SCAN+U+rVV10 (U = 3 eV on W)", "program": "dft"}, "notes": ["The remaining notes are on the crystal's structure and ground state.", "The magnetic orders were compared without spin–orbit coupling, which is strong on W, and can change which is lowest.", "r²SCAN+U+rVV10 can choose the wrong magnetic order, or give one to a crystal that really has none."], "caution": "The crystal's structure or ground state is in some doubt; see the notes after the results.", "structure": {"cell": {"a": 10.83, "b": 6.92, "c": 5.423, "beta": 101.07}, "sites": [["K", "4i", 0.3334, 0, 0.6814], ["W", "2a", 0, 0, 0], ["Cl", "8j", 0.1005, 0.2491, 0.7981], ["F", "4i", 0.1432, 0, 0.2773]], "relaxed_in": "r²SCAN+U+rVV10 (U = 3 eV on W)", "starting_structure": "a calculated one from the Alexandria database"}, "ground_state": {"method": "r²SCAN+U+rVV10", "program": "dft", "energy_above_hull_meV_per_atom": 0, "magnetic_order": "antiferromagnetic"}, "notes_on_the_results": {"notes": ["The anisotropy is not settled, since in r²SCAN the moments shrink to 0.00 μB or less, from 0.87 in the ground state.", "The remaining notes are on the crystal's structure and ground state.", "The gap in r²SCAN+U+rVV10 may be too narrow, but a U on Mo or W can also open a gap in a crystal that is really a metal."]}, "run_times": {"this_calculation": ["r²SCAN single point with force-theorem magnetic anisotropy, stopped by an error, 2 runs (18 atoms, 32 k-points, spin-polarised): 1.8 to 3.9 min each on 16 vCPUs (Intel Xeon).", "r²SCAN single point, 4 runs (18 atoms, spin-polarised): from 28 s to 45 s (both of those: 32 k-points) on 16 vCPUs (Intel Xeon), summing to 2.5 min.", "Together these used 2.2 vCPU-hours."]}}